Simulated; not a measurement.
{"formula": "MgSe2O5", "space_group": "Pbcn", "property": "point defect", "of": {"defect": "O vacancy", "site": ["O", "8d", 0.1912, 0.2086, 0.1572]}, "method": {"name": "DD-RSH-CAM supercell at one k-point, with the atoms held where r²SCAN left them after a search in PBEsol, and corrected for its size", "program": "VASP 6.6.1, with our DFT code for the band gap and the permittivities, and pydefect 0.10.1 for the correction", "known_error": "Seven anion vacancies' levels were 0.2 eV from measured ones on average."}, "notes": ["In our tests on nine oxides of Zn, Cd or main-group metals, DD-RSH-CAM's gap was always wider than the measured one, by 0.7 eV on average. So this gap may be too wide, and levels may lie nearer one edge or both than is given.", "The remaining notes are on the crystal's structure and ground state.", "The gap in r²SCAN is typically 20 to 30% too narrow, by our tests."], "caution": "Some of these results are doubtful; see the notes after them.", "values": {"host_band_gap_eV": 5.83, "stable_charges": [2, 1, 0], "further_charges_may_be_stable": true, "transition_levels": [{"charges": "+2/+1", "above_valence_band_eV": 2.15, "below_conduction_band_eV": 3.68}, {"charges": "+1/0", "above_valence_band_eV": 2.47, "below_conduction_band_eV": 3.36}]}, "structure": {"cell": {"a": 6.825, "b": 10.39, "c": 6.044}, "sites": [["Mg", "4c", 0, 0.0601, 0.25], ["Se", "8d", 0.1329, 0.3456, 0.0304], ["O", "4c", 0, 0.4315, 0.25], ["O", "8d", 0.1576, 0.0679, 0.5477], ["O", "8d", 0.1912, 0.2086, 0.1572]], "relaxed_in": "r²SCAN", "starting_structure": "a calculated one from the Materials Project"}, "ground_state": {"method": "r²SCAN", "program": "our DFT code", "energy_above_hull_meV_per_atom": 0, "magnetic_order": "none"}, "notes_on_the_results": {"notes": ["Charges from +2 to 0 were calculated, in a supercell of 128 atoms whose images lie 12.4 Å apart. There, at one mean-value k-point, away from Γ, VASP relaxed seven defect structures with PBEsol, and then, with r²SCAN, the best at each charge that the defect held. A relaxation stops, often at its first step in the second functional, once it is predicted to gain under 4 meV more in the first or 8 meV in the second, and that gain is counted. One that runs out of steps may have up to 50 meV left. The size correction (after Kumagai and Oba) uses a static permittivity of 6.8 to 11.4 by axis. Of three sites it is on the one that is lowest at a charge of +2, by 0.13 and 0.96 eV in PBEsol. Its other charges were started only there, and on another site its levels may differ.", "VASP then ran DD-RSH-CAM on three of the defect's structures and on the perfect cell, with the atoms held. Those are the states that were stable in r²SCAN or might become so, and the hybrid hasn't tested any other charge. The valence-band top is the perfect cell's highest level, moved by r²SCAN's step from its k-point to the true top, and the gap of 5.8 eV is DD-RSH-CAM's by our DFT code. DD-RSH-CAM's share of exact exchange falls from 100% at short range to 29% at long range, which is the inverse of the crystal's electronic permittivity, and is half way between at 0.4 Å.", "As the Fermi level rises through the gap, the defect's charge goes from +2 to +1, then 0. (+2/+1) lies 2.15 eV above the valence-band top and 3.68 eV below the conduction-band bottom. (+1/0) lies 2.47 eV above the valence-band top and 3.36 eV below the conduction-band bottom. No negative state was found to be stable in the gap.", "Counting from the valence-band top, the study from r²SCAN's energies, in HSE06's gap of 4.4 eV, has (+2/+1) at 1.27 eV; (+1/0) at 1.67 eV. That puts (+2/+1) 3.13 eV and (+1/0) 2.73 eV below HSE06's conduction-band bottom.", "At a charge of +2, its nearest Se (at first 1.67 Å away) moves about 0.6 Å outwards. At a charge of +1, with one unpaired electron and 85% of the atoms' spin on one Se and one O, its nearest Se (at first 1.67 Å away) moves about 0.05 Å outwards. At a charge of 0, its nearest Se (at first 1.67 Å away) moves about 0.1 Å inwards.", "At a charge of +2, DD-RSH-CAM leaves a force of 2.4 eV/Å, net of any in the perfect cell, on an atom, so that state might gain up to some tenths of an eV by relaxing.", "No run was made at a negative charge, since the search stops where PBEsol shows no level of the defect's own for more electrons, so such a state isn't ruled out."]}, "run_times": {"this_property": ["Our DFT code, r²SCAN DFPT permittivity and Born charges with their ground state (32 atoms, 24 k-points, further k-points of its own for the field's response): 32 s on 16 vCPUs (AMD EPYC).", "Our DFT code, RPA@r²SCAN dielectric matrix at one q-point with its ground state (32 atoms, 2 k-points, 1,788 empty bands, 150 eV screening cutoff): 86 s on 16 vCPUs (AMD EPYC).", "Our DFT code, DD-RSH-CAM single point (32 atoms, 18 k-points): 2.7 min on 16 vCPUs (AMD EPYC).", "Our DFT code, DD-RSH-CAM's screened stand-in single point with band energies (32 atoms, 18 k-points, bands at 1 k-point): 2.6 min on 16 vCPUs (AMD EPYC).", "Our DFT code, r²SCAN single point (32 atoms, 24 k-points): 16 s on 4 vCPUs (AMD EPYC).", "Our DFT code, HSE06 single point with band energies (32 atoms, 18 k-points, bands at 1 k-point): 92 s on 16 vCPUs (AMD EPYC).", "Our DFT code, r²SCAN single point with band energies (32 atoms, 75 k-points, bands at 4 k-points): 11 s on 16 vCPUs (AMD EPYC).", "Our DFT code, r²SCAN DFPT Γ-point phonons, permittivity and Born charges with their ground state (32 atoms, 24 k-points, further k-points of its own for the field's response): 2.1 min on 16 vCPUs (AMD EPYC).", "pydefect, finite-size charge corrections, 10 runs: 2 to 4 s each on 4 vCPUs, summing to 29 s.", "Its runs, timed or not, include those on the perfect crystal, and the semilocal search for the defect's structures."]}}